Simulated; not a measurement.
{"material": "amorphous Ge₂₁As₉Se₇₀", "family": "infrared chalcogenide glasses", "design": {"base": "Se", "second": "As", "second_percent": 9, "third": "Ge", "third_percent": 21, "fourth": null, "fourth_percent": 0}, "nominal_atomic_percent": {"As": 9.0, "Ge": 21.0, "Se": 70.0}, "method": "One cell of this glass, which learned potentials quenched from the melt and DFT then relaxed. One cell's values scatter about the glass's. The melts were cooled under a load, which was chosen to bring six trial glasses near their measured densities. So fast a quench leaves more disorder than a real glass has, and the composition may really crystallise or unmix. VASP then calculated the cells in r²SCAN+rVV10 at one k-point, without spin. A cell counts as relaxed if no force is over 0.15 eV/Å. A learned potential proposes how the ions follow a strain or a field, and directions in which it slides are pinned. That can leave one cell's modulus a fifth too high. The moduli are Voigt's averages, an upper bound. Neighbours are counted within 0.4 Å of the sum of their covalent radii but not across four-membered rings, and their means are over the atoms. The mean bond length averages each kind of bond's median. The formation energy is from the elements' crystals and molecules, whose runs had their own cutoff and k-meshes, with no correction. The electrons' responses are plain r²SCAN's. The spectrum is of independent electrons on a finer mesh, with the empty bands raised by HSE06's shift. Tauc's line is fitted where α is 100,000 to 400,000 per cm. The index is at 1550 nm, from that spectrum alone. The index leaves out the defects' absorption, below the Tauc gap or under 0.25 eV in r²SCAN. A nearly gapless cell's index can be a fifth from the others'.", "check_against_measurements": {"summary": "Against measurements on chalcogenide films and glasses, this method's mean error, and its root-mean-square error in a change, were: density 3% low and 4% (32 cases, and 1 with no value); Young's modulus 14% low and 20% (32 cases); index 7% high and 11% (18 cases); dielectric constant κ 4% high and 24% (8 cases, and 2 with no value); Tauc gap 22% low and 29% (27 cases). Over amorphous materials of all sorts, they were 1% high and 2% for 50 bond lengths, and 1% high and 13% for 53 coordination numbers. Between like materials the Tauc gap did no better than predicting no change. There were too few cases to judge dielectric constant κ. No formation energy or thermal conductivity was compared.", "properties": {"density": {"bar": "met", "least_change_taken_as_resolved": "10%"}, "Young's modulus": {"bar": "missed, with an error in a change of 20%, against a bar of 13% and 44% for predicting no change", "least_change_taken_as_resolved": "22%"}, "refractive index": {"bar": "missed, with an error in a change of 11%, against a bar of 3.5% and 22% for predicting no change", "least_change_taken_as_resolved": "13%"}, "mean bond length": {"bar": "missed, with an error in a change of 2.7% among films, against a bar of 2% and 22% for predicting no change", "least_change_taken_as_resolved": "4%"}, "mean coordination number": {"bar": "missed, with an error in a change of 13% (15% among films), against a bar of 10% and 69% for predicting no change", "least_change_taken_as_resolved": "17%"}}, "failed": {"Tauc gap, between like materials": "an error in a change of 29%, against a bar of 9% and 24% for predicting no change"}}, "atoms_in_the_cell": {"As": 10, "Ge": 21, "Se": 71}, "density_g_per_cm3": 4.239, "youngs_modulus_gpa": 14.476, "mean_coordination": 2.51, "mean_bond_length_angstrom": 2.39, "formation_energy_ev_per_atom": -0.131, "static_dielectric_constant": 9.264, "refractive_index": 2.523, "tauc_gap_ev": 1.545, "bulk_modulus_gpa": 11.56, "shear_modulus_gpa": 5.605, "electronic_dielectric_constant": 6.524, "hse06_gap_between_levels_at_gamma_ev": 1.165, "failures": [], "structure_from_the_learned_potential": {"cubic_cell_side_angstrom": 14.583, "positions_angstrom": {"As": [[10.147, 6.892, 9.763], [4.206, 6.259, 12.093], [4.784, 4.419, 9.177], [2.402, 5.409, 7.211], [0.928, 14.441, 6.359], [0.521, 9.319, 7.746], [8.841, 3.793, 5.92], [12.319, 9.478, 0.723], [7.045, 8.65, 2.521], [3.035, 7.793, 4.567]], "Ge": [[1.054, 5.02, 12.545], [8.315, 10.238, 10.16], [9.758, 10.103, 3.083], [10.223, 3.023, 11.887], [13.065, 1.676, 5.271], [4.27, 13.686, 1.917], [3.228, 11.523, 10.665], [11.541, 2.126, 8.279], [5.671, 5.788, 0.597], [14.466, 6.714, 5.419], [2.248, 2.619, 11.024], [5.782, 11.963, 8.051], [12.362, 4.562, 3.06], [5.667, 2.546, 1.565], [10.36, 14.356, 1.333], [4.899, 10.044, 2.575], [3.829, 13.695, 5.604], [13.178, 5.78, 0.438], [13.353, 13.047, 0.051], [11.505, 9.582, 8.762], [6.447, 13.381, 11.315]], "Se": [[3.213, 9.199, 1.142], [14.161, 7.929, 0.683], [7.369, 0.629, 12.538], [5.955, 12.682, 5.787], [7.133, 3.975, 9.282], [4.32, 4.011, 6.845], [1.283, 4.642, 10.216], [12.167, 14.402, 8.398], [1.443, 4.95, 5.055], [12.14, 8.119, 10.513], [3.397, 7.619, 6.922], [11.438, 2.472, 3.723], [2.094, 3.044, 13.362], [4.073, 3.782, 2.876], [12.255, 6.046, 4.914], [1.837, 12.458, 5.27], [11.713, 8.831, 2.985], [0.75, 8.65, 4.367], [0.599, 1.226, 4.356], [0.713, 9.196, 10.186], [3.462, 11.562, 8.332], [9.266, 5.009, 12.397], [7.106, 6.285, 2.455], [9.086, 1.104, 10.947], [7.543, 11.423, 12.079], [1.041, 0.695, 10.244], [10.511, 12.156, 3.979], [4.918, 0.668, 0.266], [12.677, 0.052, 1.687], [9.072, 13.883, 3.283], [13.933, 0.661, 11.84], [10.005, 12.392, 14.577], [0.613, 14.068, 13.534], [9.64, 1.83, 0.409], [6.923, 2.492, 5.161], [11.58, 2.2, 13.703], [4.092, 13.424, 11.849], [14.434, 4.366, 1.913], [5.994, 12.035, 1.936], [6.872, 9.906, 8.295], [8.135, 9.084, 4.555], [8.459, 8.058, 11.059], [3.422, 5.432, 1.32], [6.784, 13.86, 9.032], [3.029, 11.122, 14.406], [9.399, 1.899, 7.257], [12.187, 14.137, 6.064], [8.519, 9.82, 1.031], [6.485, 3.767, 14.307], [4.062, 0.558, 3.745], [11.012, 5.406, 1.285], [14.144, 7.106, 7.752], [13.937, 11.135, 1.348], [13.14, 10.711, 7.486], [7.851, 5.335, 7.52], [4.217, 9.917, 4.802], [5.881, 7.356, 13.473], [13.328, 3.13, 7.092], [10.256, 11.432, 9.56], [2.19, 12.642, 1.413], [11.958, 3.338, 10.241], [3.084, 0.652, 7.197], [0.847, 11.431, 10.842], [10.131, 8.074, 7.595], [7.646, 2.229, 2.925], [4.465, 2.291, 10.259], [4.434, 9.792, 11.743], [13.292, 5.198, 12.741], [2.182, 7.003, 13.221], [4.325, 7.875, 10.353], [11.69, 12.709, 12.983]]}}, "structure_relaxed_by_dft": {"cubic_cell_side_angstrom": 14.561, "positions_angstrom": {"As": [[10.159, 6.866, 9.79], [4.254, 6.271, 12.075], [4.788, 4.414, 9.095], [2.437, 5.37, 7.132], [0.887, 14.389, 6.343], [0.56, 9.328, 7.774], [8.775, 3.741, 5.835], [12.317, 9.461, 0.732], [7.0, 8.663, 2.47], [2.985, 7.804, 4.515]], "Ge": [[1.077, 5.015, 12.503], [8.331, 10.205, 10.134], [9.75, 10.06, 3.056], [10.231, 2.954, 11.873], [13.031, 1.673, 5.24], [4.25, 13.697, 1.921], [3.22, 11.533, 10.671], [11.498, 2.145, 8.261], [5.594, 5.806, 0.638], [14.418, 6.72, 5.395], [2.275, 2.598, 10.965], [5.785, 11.909, 8.034], [12.321, 4.549, 3.072], [5.647, 2.569, 1.564], [10.327, 14.343, 1.338], [4.87, 10.062, 2.546], [3.827, 13.661, 5.602], [13.173, 5.751, 0.434], [13.332, 13.007, 0.057], [11.529, 9.572, 8.775], [6.436, 13.363, 11.29]], "Se": [[3.174, 9.172, 1.155], [14.158, 7.908, 0.672], [7.395, 0.583, 12.55], [5.944, 12.631, 5.761], [7.19, 4.195, 9.276], [4.404, 4.032, 6.741], [1.353, 4.669, 10.173], [12.1, 14.401, 8.352], [1.478, 5.002, 4.955], [12.158, 8.088, 10.525], [3.392, 7.611, 6.871], [11.383, 2.46, 3.708], [2.114, 3.031, 13.31], [4.14, 3.852, 2.941], [12.21, 6.007, 4.956], [1.837, 12.403, 5.286], [11.729, 8.801, 2.989], [0.699, 8.683, 4.364], [0.596, 1.211, 4.324], [0.732, 9.176, 10.226], [3.463, 11.477, 8.336], [9.225, 4.925, 12.344], [6.86, 6.305, 2.613], [9.193, 0.941, 11.008], [7.532, 11.394, 12.037], [1.037, 0.682, 10.213], [10.536, 12.108, 3.902], [4.875, 0.705, 0.262], [12.638, 0.014, 1.71], [9.056, 13.849, 3.299], [13.894, 0.702, 11.813], [9.898, 12.428, 14.495], [0.596, 14.085, 13.522], [9.633, 1.863, 0.432], [6.863, 2.385, 5.125], [11.591, 2.194, 13.722], [4.09, 13.433, 11.838], [14.411, 4.345, 1.946], [5.975, 12.042, 1.887], [6.913, 9.868, 8.24], [8.099, 9.076, 4.514], [8.451, 8.043, 11.076], [3.339, 5.37, 1.316], [6.785, 13.818, 8.993], [2.902, 11.122, 14.439], [9.333, 1.923, 7.276], [12.099, 14.134, 6.011], [8.559, 9.825, 0.989], [6.465, 3.814, 14.293], [4.029, 0.581, 3.763], [10.992, 5.397, 1.276], [14.163, 7.1, 7.737], [13.931, 11.114, 1.375], [13.164, 10.735, 7.525], [7.854, 5.38, 7.4], [4.187, 9.929, 4.789], [5.89, 7.395, 13.514], [13.295, 3.126, 7.065], [10.266, 11.429, 9.543], [2.156, 12.649, 1.522], [12.019, 3.235, 10.262], [3.027, 0.582, 7.239], [0.841, 11.412, 10.891], [10.164, 8.039, 7.608], [7.638, 2.232, 2.893], [4.491, 2.281, 10.171], [4.38, 9.791, 11.789], [13.293, 5.168, 12.709], [2.201, 6.996, 13.203], [4.41, 7.904, 10.356], [11.67, 12.604, 12.974]]}}, "run_times": ["melt and quench on a learned NEP in LAMMPS, and an anneal on PET-MAD-S 1.6, 6 runs (98 to 102 atoms): 1,160 to 1,791 s each on 4 vCPUs (AMD EPYC).", "r²SCAN+rVV10 relaxation in VASP, 6 runs (98 to 102 atoms): 426 to 1,219 s each on 16 vCPUs (AMD EPYC).", "r²SCAN response to a field in VASP, 4 runs (98 to 102 atoms): 933 to 2,775 s each on 16 vCPUs (AMD EPYC, Intel Xeon).", "r²SCAN+rVV10 force constants in VASP, 4 runs (98 to 102 atoms): 562 to 804 s each on 16 vCPUs (AMD EPYC, Intel Xeon).", "r²SCAN+rVV10 elastic constants in VASP, 6 runs (98 to 102 atoms): 815 to 1,258 s each on 16 vCPUs (AMD EPYC, Intel Xeon).", "HSE06 levels in VASP, 4 runs (98 to 102 atoms): 144 to 200 s each on 16 vCPUs (AMD EPYC).", "r²SCAN optical spectrum in VASP, 4 runs (98 to 102 atoms): 465 to 657 s each on 16 vCPUs (AMD EPYC)."]}